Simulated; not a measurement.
{"formula": "Fe2P2O7·2H2O", "space_group": "P2_1/c", "property": "Bader charges", "method": {"name": "r²SCAN+U (U = 2.5 eV on Fe), with Bader's analysis of the density", "program": "our DFT code", "known_error": "In our tests on over 100 crystals, our DFT code's and VASP's mean charges of an element differed by 0.01 e in the median, and by about 0.3 e at most, in perchlorates, where our DFT code's match a calculation with all the electrons."}, "notes": ["Sites are numbered by element in the order of the structure's list, and are given only where an element's atoms differ by 0.05 e or more.", "A Bader charge is not an oxidation state: in a salt it's usually smaller, and in an alloy it also counts how the atoms share the space.", "Our own script averages the atoms' charges, and gives any maximum of the density on a bond between two like atoms of a non-metal or metalloid to those atoms.", "The remaining notes are on the crystal's structure and ground state.", "In our tests on oxides, the gap in r²SCAN with a U missed measured ones by 0.5 eV on average, and was about as often too wide as too narrow.", "r²SCAN+U can choose the wrong magnetic order, or give one to a crystal that really has none."], "values": {"mean_charges_e": {"Fe": 1.56, "H": 0.63, "P": 3.87, "O": -1.49}, "charges_of_unlike_sites_e": {"O1": -1.24, "O2": -1.55, "O3": -1.54, "O4": -1.55, "O5": -1.55, "O6": -1.61, "O7": -1.54, "O8": -1.55, "O9": -1.23}, "mean_basin_volumes_Å3": {"Fe": 9.8, "H": 2.0, "P": 2.8, "O": 15.0}}, "structure": {"cell": {"a": 6.461, "b": 14.2, "c": 9.271, "beta": 127.66}, "sites": [["Fe", "4e", 0.1864, 0.1107, 0.4209], ["Fe", "4e", 0.2875, 0.7458, 0.8418], ["H", "4e", 0.0158, 0.5503, 0.6825], ["H", "4e", 0.1617, 0.0243, 0.7639], ["H", "4e", 0.3506, 0.601, 0.5222], ["H", "4e", 0.4578, 0.1723, 0.8254], ["P", "4e", 0.1551, 0.1875, 0.0814], ["P", "4e", 0.3827, 0.5848, 0.1449], ["O", "4e", 0.047, 0.5032, 0.2873], ["O", "4e", 0.0665, 0.2018, 0.1996], ["O", "4e", 0.064, 0.6623, 0.6146], ["O", "4e", 0.1913, 0.6433, 0.1516], ["O", "4e", 0.3309, 0.2311, 0.6063], ["O", "4e", 0.3353, 0.0944, 0.1582], ["O", "4e", 0.3202, 0.019, 0.6267], ["O", "4e", 0.4224, 0.6239, 0.0101], ["O", "4e", 0.4742, 0.6507, 0.5527]], "relaxed_in": "r²SCAN+U (U = 2.5 eV on Fe)", "starting_structure": "a measured one from the Crystallography Open Database"}, "ground_state": {"method": "r²SCAN+U", "program": "our DFT code", "energy_above_hull_meV_per_atom": 0, "magnetic_order": "antiferromagnetic"}, "run_times": {"this_property": ["Our DFT code, r²SCAN+U single point with Bader charges (136 atoms, 32 k-points, spin-polarised): 4.7 min on 32 vCPUs (AMD EPYC)."]}}